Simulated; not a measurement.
{"formula": "NiPd4Se8", "space_group": "R-3m", "property": "relaxed structure and formation energy", "method": {"name": "r²SCAN", "program": "dft", "known_error": "On magnetic metals in our tests, it missed measured formation enthalpies by 0.08 eV per atom and volumes by 2% on average. Its competing phases and elements may have used any of our builds. Put on one zero, their energies agreed within 0.13 meV per atom in nine of ten, but about one magnetic run in fifty ended in another state."}, "notes": ["A learned potential took the relaxation's first steps, and DFT finished it. No distortion of lower symmetry was looked for, except any that an order of spins or orbitals brings, so the crystal may be unstable against one.", "The hull is built from a list of measured and predicted phases of these elements, in the same method. Most of those were relaxed by a learned potential and then loosely by DFT, which in a few left the potential's cell as it was.", "In our tests the cohesive energies of 22 transition metals missed by 0.4 eV per atom on average, and a compound carries its elements' errors in proportion.", "The states at the Fermi level are averaged over about 0.1 eV.", "A label such as Pd1 counts that element's sites, in the structure's order.", "The formation energy is relative to ferromagnetic fcc Ni, fcc Pd (ferromagnetic in r²SCAN, unlike the real metal; the moments lower that metal by about 10 meV per Pd atom) and trigonal Se.", "Our list of phases has no other structure of this formula, so none was compared.", "Without a U, r²SCAN can turn an insulating sulfide or selenide with moments into a metal, as r²SCAN did GaV₄S₈ in our tests, though most such metals had no gap in HSE06 either.", "r²SCAN can give a metal moments that are too large, or that the real one lacks, and can choose the wrong order."], "structure": {"cell": {"a": 7.38, "c": 17.577}, "sites": [["Ni", "3a", 0, 0, 0], ["Pd", "3b", 0, 0, 0.5], ["Pd", "9d", 0.5, 0, 0.5], ["Se", "6c", 0, 0, 0.2429], ["Se", "18h", 0.1569, 0.8431, 0.0871]], "relaxed_in": "r²SCAN", "before_relaxation": {"source": "a calculated one from the Alexandria database", "space_group": "R-3m", "cell": {"a": 7.455, "c": 17.477}, "sites": [["Ni", "3a", 0, 0, 0], ["Pd", "3b", 0, 0, 0.5], ["Pd", "9d", 0.5, 0, 0.5], ["Se", "6c", 0, 0, 0.2434], ["Se", "18h", 0.1561, 0.8439, 0.086]]}}, "values": {"formation_energy_eV_per_atom": -0.279, "energy_above_hull_meV_per_atom": 67, "cohesive_energy_eV_per_atom": 3.45, "band_gap_eV": 0.0, "states_at_fermi_level_per_eV_per_atom": 0.22, "unenhanced_sommerfeld_coefficient_mJ_per_K2_per_mol_of_atoms": 0.53, "density_g_per_cm3": 6.71, "volume_Å3_per_atom": 21.26, "magnetic_order": "ferrimagnetic", "kind_of_order_is_decided_in_this_method": true, "net_moment_μB_per_formula_unit": 0.38, "dimensions_of_bonding": 3, "is_polar": false, "nearest_neighbours_Å": {"Pd–Se": 2.5, "Ni–Se": 2.52}, "neighbours": {"Ni": "6 Se at 2.52 Å [NiSe₆ octahedron]", "Pd1": "6 Se at 2.65 Å [PdSe₆ octahedron, angles 85 to 95°]", "Pd2": "6 Se (4 at 2.50 and 2 at 2.52 Å) [PdSe₆ octahedron, angles 85 to 95°]", "Se1": "3 Pd at 2.52 Å", "Se2": "3 Pd (2 at 2.50 and 1 at 2.65 Å) and 1 Ni at 2.52 Å"}, "shortest_distances_of_other_pairs_Å": {"Ni–Pd": 3.62, "Pd–Pd": 3.69}, "lowest_mixture_of_other_formulas": [{"formula": "PdSe2", "space_group": "Pbca", "share_of_atoms": 0.615, "formation_energy_eV_per_atom": -0.325, "structure_is_from": "the Materials Project"}, {"formula": "PdSe", "space_group": "P4_2/m", "share_of_atoms": 0.205, "formation_energy_eV_per_atom": -0.389, "structure_is_from": "the Materials Project"}, {"formula": "Ni3Se4", "space_group": "Fd-3m", "share_of_atoms": 0.179, "formation_energy_eV_per_atom": -0.368, "structure_is_from": "the Materials Project"}], "energy_above_that_mixture_meV_per_atom": 67}, "notes_on_the_results": {"notes": ["Through its 6 Se, Ni shares edges with 6 Pd, and corners with 6 Pd. Through its 6 Se, Pd1 shares edges with 6 Pd, and corners with 6 Ni. Through its 6 Se, Pd2 shares edges with 2 Ni and 6 Pd."]}, "run_times": {"relaxation_and_ground_state": ["The learned potential PET-OMat, first guess at the structure, which DFT may not use (13 atoms): 11 s on 4 vCPUs (AMD EPYC).", "r²SCAN single point (13 atoms, 50 k-points, spin-polarised): 69 s on 4 vCPUs (Intel Xeon).", "r²SCAN relaxation (13 atoms, 175 k-points, spin-polarised, 6 steps): 34 s on 16 vCPUs (Intel Xeon).", "r²SCAN single point, 4 runs (13 atoms, light settings): from 16 s (5×5×5 k-mesh) to 30 s (128 k-points, spin-polarised) on 4 vCPUs (Intel Xeon), summing to 94 s.", "r²SCAN single point, 5 runs (spin-polarised): from 30 s (13 atoms, 7×7×7 k-mesh) to 88 s (26 atoms, 64 k-points, light settings) on 16 vCPUs (Intel Xeon), summing to 4.0 min.", "r²SCAN single point with band energies (13 atoms, 7×7×7 k-mesh, bands at 101 k-points, spin-polarised): 53 s on 16 vCPUs (Intel Xeon).", "Together these used 99 vCPU-minutes."]}}